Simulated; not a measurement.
{"formula": "ZnInF4", "space_group": "P1", "property": "Pockels effect", "method": {"name": "r²SCAN perturbation theory for χ⁽²⁾, the Raman tensors, the Born charges and the vibrations at Γ, in a clamped cell at 0 K and at low optical frequency", "program": "The DFT code, with our own scripts for combining those by Veithen, Gonze and Ghosez's formula", "known_error": "In our tests on ten bulk crystals with gaps over 1.5 eV in r²SCAN, a main entry was typically 16% from the measured one and 0.6 to 1.3 times it, but three or four times off against films of AlN and GaN, and other entries were rougher."}, "notes": ["r is in Voigt's notation, with x along a and y in the plane of a and b. Symmetry gives the entries that aren't listed, and all change sign in the inverted crystal.", "Each largest value is over all polarisations of the light and directions of the field. The field's sense, which isn't given, is the one that makes r positive, and its parts' signs follow that.", "A field E changes the refractive index n by −n³rE/2.", "The electrons' and the ions' parts are given for the six largest entries only.", "The remaining notes are on the crystal's structure and ground state.", "The gap of a halide in r²SCAN is typically 25 to 35% too narrow, by our tests."], "values": {"largest_r_pm_per_V": 3.55, "largest_n3r_pm_per_V": 23.9, "largest_n3r_over_the_permittivity_along_the_field_pm_per_V": 1.56, "of_the_largest_r": {"light_polarised": "at θ = 80° from z and φ = −132° from x", "field": "at θ = 70° from z and φ = −9° from x", "electrons_part_pm_per_V": -0.19, "ions_part_pm_per_V": 3.74, "clamped_permittivity_along_the_field": 17.6, "vibrations_that_give_most": [{"frequency_cm-1": 86, "part_pm_per_V": 2.89, "kinetic_energy": "53% on In and 39% on F"}, {"frequency_cm-1": 107, "part_pm_per_V": 1.54, "kinetic_energy": "52% on F, 33% on In and 15% on Zn"}, {"frequency_cm-1": 185, "part_pm_per_V": -1.09, "kinetic_energy": "53% on F and 38% on In"}]}, "of_the_largest_n3r_over_the_permittivity": {"light_polarised": "at θ = 88° from z and φ = −133° from x", "field": "at θ = 76° from z and φ = −44° from x", "refractive_index": 1.897, "r_pm_per_V": 2.96, "electrons_part_pm_per_V": 0.09, "ions_part_pm_per_V": 2.88, "clamped_permittivity_along_the_field": 13.0, "vibrations_that_give_most": [{"frequency_cm-1": 86, "part_pm_per_V": 2.12, "kinetic_energy": "53% on In and 39% on F"}, {"frequency_cm-1": 185, "part_pm_per_V": -1.2, "kinetic_energy": "53% on F and 38% on In"}]}, "r_pm_per_V": {"r61": -1.92, "r21": -1.68, "r13": -1.54, "r11": -0.79, "r41": 0.72, "r33": 0.62, "r32": -0.56, "r12": 0.49, "r53": 0.47, "r43": 0.45, "r62": 0.39, "r52": 0.3, "r63": -0.27, "r42": 0.21, "r31": 0.19, "r22": 0.19, "r23": -0.14, "r51": 0.09}, "electrons_parts_pm_per_V": {"r61": 0.22, "r21": 0.02, "r13": 0.02, "r11": 0.13, "r41": -0.05, "r33": -0.14}, "ions_parts_pm_per_V": {"r61": -2.14, "r21": -1.69, "r13": -1.56, "r11": -0.91, "r41": 0.77, "r33": 0.76}, "refractive_indices_for_light_polarised": {"at θ = 26° from z and φ = −57° from x": 1.701, "at θ = 65° from z and φ = 144° from x": 1.743, "at θ = 82° from z and φ = 50° from x": 1.905}}, "structure": {"cell": {"a": 4.912, "b": 4.984, "c": 6.751, "alpha": 110.52, "beta": 101.36, "gamma": 95.63}, "sites": [["Zn", "1a", 0, 0, 0], ["Zn", "1a", 0.4452, 0.4657, 0.9308], ["In", "1a", 0.2564, 0.7707, 0.4523], ["In", "1a", 0.7116, 0.1981, 0.5235], ["F", "1a", 0.087, 0.0814, 0.7273], ["F", "1a", 0.2542, 0.3908, 0.1688], ["F", "1a", 0.3207, 0.4876, 0.6249], ["F", "1a", 0.3525, 0.8372, 0.0688], ["F", "1a", 0.6556, 0.1571, 0.9277], ["F", "1a", 0.8235, 0.5838, 0.8335], ["F", "1a", 0.8379, 0.5246, 0.4128], ["F", "1a", 0.9407, 0.9585, 0.2827]], "relaxed_in": "r²SCAN", "starting_structure": "a calculated one from the Alexandria database"}, "ground_state": {"method": "r²SCAN", "program": "dft", "energy_above_hull_meV_per_atom": 54, "magnetic_order": "none"}, "notes_on_the_results": {"notes": ["The electrons' response keeps r²SCAN's own gap, which is about 3.0 eV on its k-mesh, though a mesh can miss the band edges. The cell is clamped, as above its acoustic resonances, so the part that a piezoelectric strain adds is left out.", "An assumed error of 0.06 eV/Å² in the force constants could change the largest r by about 0.37 pm/V.", "The product n³r is largest for about the same light and field as r.", "An assumed error of 0.06 eV/Å² in the force constants could change the r in the largest n³r over the permittivity by about 0.30 pm/V."]}, "run_times": {"this_property": ["r²SCAN DFPT Raman tensors and χ⁽²⁾ with their ground state (12 atoms, 48 k-points, 100-point k-mesh for the density and further k-points of its own for the field's response): 3.0 min on 16 vCPUs (Intel Xeon).", "r²SCAN DFPT Γ-point phonons, permittivity and Born charges with their ground state (12 atoms, 72 k-points, further k-points of its own for the field's response): 78 s on 16 vCPUs (Intel Xeon).", "Together these used 69 vCPU-minutes."]}}